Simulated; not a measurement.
{"step": "Ge–H → bare Ge + H on a nearby anion", "site": "a dangling bond on Ge, backed by two Si and one Ge", "place": "0.5 Å into the Si₀.₅Ge₀.₅ from interface 2, relaxed Si₀.₅Ge₀.₅(001) under SiO₂", "stack": "SiO₂ on relaxed Si₀.₅Ge₀.₅(001)", "model": "The clean cell has 212 atoms and is 11.1 × 11.1 Å in the plane. It repeats 18 Å of Si₀.₅Ge₀.₅ and 12 Å of amorphous SiO₂, with no vacuum. In the plane the Si₀.₅Ge₀.₅ has r²SCAN's lattice constant (a = 5.550 Å). The alloy is ordered, but its atoms that bond to the film's anions are all Si, and those that bear H are Ge. Its band edges are those of a 16-atom cell, which in r²SCAN lay within 0.06 eV (about 10% of the gap) of the mean of six random 64-atom ones. The film is one small, fully bonded network of about 2.2 g/cm³, which stands in for the glass. The channel's atoms with one, two and three bonds to O number 5, 2 and 1 at interface 1, and 4, 3 and 2 at interface 2. The cell is one of 48 networks that were annealed by switching bonds under a model of springs, with four H atoms on chosen sorts of site. The learned potential PET-MAD relaxed the lowest, and r²SCAN chose among eight for a low energy, a clean gap, a small field in the channel and a usual density. The cell was aged until 47 anneals and pushes with PET-MAD proposed nothing that r²SCAN put 0.01 eV lower. r²SCAN then relaxed its atoms and its period. A real interface has many local structures, and this is only one.", "method": "Plane-wave PAW DFT in our DFT code, with waves that fade out about a cutoff of 510 eV and end at 561, the one k-point (¼, ¼, ¼) and 0.01 eV of Gaussian smearing. A model of springs sketched routes for this step, with its possible partners and the sides from which they meet. A learned potential followed those, and proposed 4 routes. The meta-GGA r²SCAN took a single point at each one's top, and relaxed the ends of the lowest 3, with all atoms free in a fixed lattice. It ran a climbing-image nudged elastic band of five inner images on 1 of them. The screened hybrid HSE06 then relaxed that route's ends and band again. The values in the double range-separated hybrid HISS are single points on HSE06's structures. The values in the GGA RPBE are single points on r²SCAN's structures. The periodic images of each stage's fitted dipole are removed by this study's own model of layered dielectrics. Every functional's start, top and end were solved with a search for lower electronic states. This is one step at one site of one model, and another mechanism can be lower. The energies have no vibrations, tunnelling or temperature.", "known_errors": "Against 10 measured activation energies of H₂'s reaction with dangling bonds and of the H's loss, with zero-point terms, HSE06 was 0.35 eV off on average (16% of their size). That missed our marks, but beat predicting no change between like cases. The others' mean misses were: HISS 0.36 eV (17%), r²SCAN 0.39 eV (18%). At the Si and Ge of a channel, its barriers counted from H₂ in the gas were on average 0.33 eV too low (21%), and its energies to free an H atom 0.48 eV too high (18%). Some of the measured barriers count from H₂ dissolved in the oxide, which could move that first error by 0.1 eV (6%) either way. Those are all in Si, SiGe, SiC or SiO₂, and no other material's, passivant's or step's energy was checked. In 162 cases drawn at random, a wider search from another seed found a top over 0.1 eV lower in r²SCAN for 11, by up to 1.05 eV (65% of its barrier). In 124 cases, VASP's r²SCAN barrier on the same structures differed by 0.01 eV on average (0.9%).", "notes": ["In r²SCAN the end lies under 0.03 eV below the top, and so is hardly a minimum."], "conventions": "The reaction energy is the end's less the start's. Each is this route's own local minimum, with the reactants or the products side by side, and their lowest form can lie well under it. Atoms keep their numbers in the clean stack, but for added ones and the site's own H, which follow those, and z runs across the layers. Each near atom is given in one periodic image, so a bond may cross the cell's edge. An IAO charge is an atom's charge in our DFT code's intrinsic atomic orbitals.", "bonds_in_HSE06": {"broken": ["Ge3–H213"], "formed": ["O200–H213"]}, "barrier_eV": {"HSE06": 1.91, "HISS": 2.11, "r²SCAN": 1.89, "RPBE": 1.74}, "reverse_barrier_eV": {"HSE06": 0.04, "HISS": 0.07, "r²SCAN": 0.01, "RPBE": 0.01}, "reaction_energy_eV": {"HSE06": 1.86, "HISS": 2.04, "r²SCAN": 1.88, "RPBE": 1.74}, "agreement_of_the_functionals": {"spread_of_the_barrier": "0.37 eV, or 19% of HSE06's barrier", "all_give_the_reaction_energy_one_sign": true}, "paths": {"HSE06": {"distance_along_it_angstrom": [0.0, 0.4, 0.8, 1.17, 1.62, 2.02, 2.4], "uncorrected_energy_eV": [0.0, 0.04, 0.24, 0.61, 1.34, 1.92, 1.88], "lengths_angstrom": {"Ge3–H213": [1.53, 1.53, 1.53, 1.53, 1.61, 1.93, 2.15], "O200–H213": [3.05, 2.78, 2.41, 2.08, 1.64, 1.17, 1.04]}}, "r²SCAN": {"distance_along_it_angstrom": [0.0, 0.37, 0.83, 1.25, 1.65, 2.06, 2.2], "uncorrected_energy_eV": [0.0, 0.04, 0.28, 0.75, 1.42, 1.9, 1.9], "lengths_angstrom": {"Ge3–H213": [1.53, 1.52, 1.52, 1.54, 1.63, 1.98, 2.07], "O200–H213": [3.04, 2.79, 2.37, 1.99, 1.59, 1.13, 1.08]}}}, "hydrogen's_vibrations_in_r²SCAN": {"moving_atoms_with_all_others_held": ["H213"], "harmonic_modes_per_cm": {"start": [551, 622, 2113], "top": [766, 855, 1237], "end": [725, 1234, 1664]}, "note": "The top's unstable mode needs atoms that are held here, so it isn't among these, and the top's zero-point term keeps a mode too many.", "zero_point_energy_to_add_eV": {"barrier": {"H": -0.027, "D": -0.019}, "reverse_barrier": {"H": -0.047, "D": -0.034}, "reaction_energy": {"H": 0.021, "D": 0.015}}}, "rates": {"about": "Estimates as (kT/h) exp(−barrier/kT), with any zero-point term above, and with no entropy or tunnelling. They are for atoms that already lie as at that end, so the supply of a reactant isn't in them. A barrier under 0.15 eV has none, nor has a path with no top between its ends, or an end that is held or that lies over a dip. The isotope ratio is from the harmonic partition functions of the modes above. An error of 0.1 eV is a factor of 18 at 125 °C, and of 6 at 400 °C.", "forward at 125 °C": {"log10_per_second": {"HSE06": -10.9, "HISS": -13.4, "r²SCAN": -10.7, "RPBE": -8.8}, "spread_in_decades": 4.6, "rate_over_that_with_D_for_every_moving_H": 1.3}, "forward at 400 °C": {"log10_per_second": {"HSE06": -1.0, "HISS": -2.4, "r²SCAN": -0.8, "RPBE": 0.3}, "spread_in_decades": 2.7, "rate_over_that_with_D_for_every_moving_H": 1.2}}, "electrons_in_HSE06": {"gap of Si₀.₅Ge₀.₅, eV": 0.93, "start": {"iao_charges": {"H213": -0.04, "Ge3": -0.03, "O200": -0.94}}, "top": {"iao_charges": {"H213": 0.28, "Ge3": -0.38, "O200": -0.8}}, "end": {"iao_charges": {"H213": 0.36, "Ge3": -0.43, "O200": -0.77}}}, "ends_in_HSE06": {"start": [{"atom": "H213", "bonds_angstrom": {"Ge3": 1.527}}, {"atom": "Ge3", "bonds_angstrom": {"H213": 1.527, "Si108": 2.339, "Si12": 2.41, "Ge11": 2.473}, "bond_angles_degrees": [97.6, 107.4, 107.5, 107.7, 116.1, 119.3]}, {"atom": "O200", "bonds_angstrom": {"Si122": 1.617, "Si136": 1.63}, "bond_angles_degrees": [127.8]}], "end": [{"atom": "H213", "bonds_angstrom": {"O200": 1.036}}, {"atom": "Ge3", "bonds_angstrom": {"Si108": 2.365, "Si12": 2.444, "Ge11": 2.521}, "bond_angles_degrees": [89.9, 98.8, 103.2]}, {"atom": "O200", "bonds_angstrom": {"H213": 1.036, "Si122": 1.71, "Si136": 1.758}, "bond_angles_degrees": [115.5, 115.9, 126.2]}]}, "near_atoms_in_HSE06_angstrom": {"start": {"H213": [1.34, -0.57, 0.97], "O200": [-0.83, 0.66, -0.79], "Ge3": [0.31, -1.56, 1.5], "Si122": [-0.01, 1.4, -1.97], "Si136": [-2.39, 0.18, -0.79], "O177": [1.46, 0.79, -2.08], "O172": [-2.33, -1.41, -0.63], "Si108": [-1.27, -2.46, 0.03], "Ge11": [-1.27, -0.32, 2.95], "O144": [-1.53, 2.58, 1.35], "O207": [-3.21, 0.8, 0.45], "O110": [2.16, 2.07, 1.46], "O145": [-0.09, 2.98, -1.71], "Si8": [-2.55, 1.39, 1.83], "O173": [-0.8, 1.12, -3.36], "O170": [-3.08, 0.72, -2.15], "O211": [-0.87, -3.47, -1.17], "Si4": [3.62, 1.75, 0.8], "O163": [-2.05, -3.32, 1.15], "O111": [3.99, 0.3, 1.42], "Si12": [1.48, -3.14, 2.9], "Si116": [-2.41, 1.3, -3.5], "Ge20": [2.86, -1.69, 4.24]}, "top, those over 0.1 Å from the start": {"H213": [0.0, 0.0, 0.0], "O200": [-0.7, 0.57, -0.75], "Ge3": [0.41, -1.34, 1.32], "Si108": [-1.24, -2.51, 0.14], "O170": [-2.97, 0.74, -2.09], "O211": [-0.86, -3.54, -1.08], "Si12": [1.44, -3.01, 2.8]}, "end, those over 0.1 Å from the start": {"H213": [-0.1, 0.13, -0.12], "O200": [-0.73, 0.62, -0.78], "Ge3": [0.5, -1.33, 1.34], "Si122": [0.04, 1.46, -2.06], "Si108": [-1.18, -2.49, 0.16], "O145": [-0.2, 2.98, -1.72], "Si12": [1.43, -3.05, 2.81]}}, "other_routes_in_r²SCAN": ["Its end relaxed to the start's bonds, or most of the way.", "Its end relaxed to the start's bonds, or most of the way."], "run_times": ["r²SCAN relaxation in our DFT code (212 atoms): 49 s on 16 vCPUs (AMD EPYC).", "r²SCAN single point with a search for lower states in our DFT code, 4 runs (212 atoms): 112 to 178 s each on 16 vCPUs (AMD EPYC, Intel Xeon, Intel Xeon 6975P-C).", "sketches of the reaction's routes from a model of springs: 3 s on 2 vCPUs (AMD EPYC).", "searches for saddles and their ends with a learned potential, and not DFT (212 atoms): 15 s on one shared H100.", "r²SCAN single point in our DFT code, 4 runs (212 atoms): 49 to 96 s each on 16 vCPUs (AMD EPYC, Intel Xeon, Intel Xeon 6975P-C).", "r²SCAN relaxation of a reaction's end in our DFT code, 6 runs (212 atoms): 68 to 327 s each on 16 vCPUs (AMD EPYC, AMD EPYC 9755, Intel Xeon, Intel Xeon 6975P-C, Intel Xeon Platinum 8488C).", "r²SCAN elastic band in our DFT code (212 atoms): 822 s on 16 vCPUs (Intel Xeon).", "HSE06 relaxation in our DFT code (212 atoms): 384 s on 16 vCPUs (AMD EPYC).", "HSE06 single point with a search for lower states in our DFT code (212 atoms): 36 s on one H100.", "HSE06 relaxation of a reaction's end in our DFT code, 2 runs (212 atoms): 256 to 260 s each on 16 vCPUs (AMD EPYC, Intel Xeon 6975P-C).", "HSE06 elastic band in our DFT code (212 atoms): 1,234 s on 32 vCPUs (AMD EPYC).", "HSE06 single point with a search for lower states in our DFT code, 3 runs (212 atoms): 604 to 2,126 s each on 32 vCPUs (AMD EPYC, Intel Xeon).", "HISS single point with a search for lower states in our DFT code, 3 runs (212 atoms): 504 to 570 s each on 32 vCPUs (AMD EPYC).", "HISS single point with a search for lower states in our DFT code (212 atoms): 56 s on one H200.", "RPBE single point with a search for lower states in our DFT code, 4 runs (212 atoms): 110 to 145 s each on 16 vCPUs (AMD EPYC 9755, Intel Xeon, Intel Xeon 6975P-C).", "r²SCAN displacements of hydrogen in our DFT code, 3 runs (212 atoms): 216 to 340 s each on 16 vCPUs (Intel Xeon, Intel Xeon 6975P-C)."]}